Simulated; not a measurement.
{"formula": "Mg4TiN4", "space_group": "P-1", "property": "point defect", "of": {"defect": "N vacancy", "site": ["N", "2i", 0.3404, 0.3196, 0.5267]}, "method": {"name": "DD-RSH-CAM supercell at one k-point, with the atoms held where r²SCAN left them after a search in PBEsol, and corrected for its size", "program": "VASP 6.6.1, with our DFT code for the band gap and the permittivities, and pydefect 0.10.1 for the correction", "known_error": "Seven anion vacancies' levels were 0.2 eV from measured ones on average."}, "notes": ["The remaining notes are on the crystal's structure and ground state.", "The gap in r²SCAN is typically 20 to 30% too narrow, by our tests."], "caution": "Some of these results are doubtful; see the notes after them.", "structure": {"cell": {"a": 5.424, "b": 5.443, "c": 8.218, "alpha": 70.68, "beta": 83.59, "gamma": 68.87}, "sites": [["Mg", "2i", 0.2267, 0.3235, 0.2957], ["Mg", "2i", 0.2366, 0.5549, 0.9259], ["Mg", "2i", 0.242, 0.9793, 0.0867], ["Mg", "2i", 0.2548, 0.7401, 0.5028], ["Ti", "2i", 0.2222, 0.1072, 0.7301], ["N", "2i", 0.0063, 0.9148, 0.696], ["N", "2i", 0.01, 0.309, 0.8792], ["N", "2i", 0.3404, 0.3196, 0.5267], ["N", "2i", 0.4929, 0.8088, 0.8915]], "relaxed_in": "r²SCAN", "starting_structure": "a calculated one from the Materials Project"}, "values": {"host_band_gap_eV": 3.25, "stable_charges": [3, 2, 1, 0], "transition_levels": [{"charges": "+3/+2", "above_valence_band_eV": 0.73, "below_conduction_band_eV": 2.52}, {"charges": "+2/+1", "above_valence_band_eV": 1.54, "below_conduction_band_eV": 1.71}, {"charges": "+1/0", "above_valence_band_eV": 3.0, "below_conduction_band_eV": 0.25}]}, "ground_state": {"method": "r²SCAN", "program": "our DFT code", "energy_above_hull_meV_per_atom": 34, "magnetic_order": "none"}, "notes_on_the_results": {"notes": ["Charges from +3 to −1 were calculated, in a supercell of 72 atoms whose images lie 10.2 Å apart. There, at one mean-value k-point, away from Γ, VASP relaxed 13 defect structures with PBEsol, and then, with r²SCAN, the best at each charge that the defect held. A relaxation stops, often at its first step in the second functional, once it is predicted to gain under 4 meV more in the first or 8 meV in the second, and that gain is counted. One that runs out of steps may have up to 50 meV left. The size correction (after Kumagai and Oba) uses a static permittivity of 11.7 to 13.0 by axis. Of three sites it is on the one that is lowest at a charge of +3, by 1.01 and 1.13 eV in PBEsol. Its other charges were started only there, and on another site its levels may differ. Of the four sites that N has, only three were calculated.", "VASP then ran DD-RSH-CAM on five of the defect's structures and on the perfect cell, with the atoms held. Those are the states that were stable in r²SCAN or might become so, and the hybrid hasn't tested any other charge. The valence-band top is the perfect cell's highest level, moved by r²SCAN's step from its k-point to the true top, and the gap of 3.3 eV is DD-RSH-CAM's by our DFT code. DD-RSH-CAM's share of exact exchange falls from 100% at short range to 19% at long range, which is the inverse of the crystal's electronic permittivity, and is half way between at 0.4 Å. Where a band edge is made of d levels whose shell isn't full, DD-RSH-CAM's gap can be far too wide: by 1 to 3 eV in the monoxides from MnO to NiO (Liu et al., 2020, J. Phys.: Condens. Matter 32, 015502). In our tests it is 0.7 eV too wide in TiO₂, whose shell is empty, and in LiCoO₂, whose cobalt has no moment, it is 6.5 eV where HSE06 gives 4.2.", "As the Fermi level rises through the gap, the defect's charge goes from +3 to +2, then +1, then 0. (+3/+2) lies 0.73 eV above the valence-band top and 2.52 eV below the conduction-band bottom. (+2/+1) lies 1.54 eV above the valence-band top and 1.71 eV below the conduction-band bottom. (+1/0) lies 3.00 eV above the valence-band top and 0.25 eV below the conduction-band bottom. No negative state was found to be stable in the gap (though the crossing (0/−1) lies only 0.27 eV inside the conduction band).", "Counting from the valence-band top, the study from r²SCAN's energies, in HSE06's gap of 2.8 eV, has (+3/+2) at 0.44 eV; (+2/+1) at 1.32 eV; (+1/0) at 2.59 eV. That puts (+3/+2) 2.35 eV, (+2/+1) 1.47 eV and (+1/0) 0.19 eV below HSE06's conduction-band bottom.", "At a charge of +3, its nearest Ti (at first 1.89 Å away) moves about 0.1 Å outwards, and its 3 nearest Mg (at first 2.05 to 2.11 Å away) move by 0.2 to 0.4 Å outwards. At a charge of +2, with one unpaired electron and 41% of the atoms' spin on one Ti, its nearest Ti (at first 1.89 Å away) moves about 0.05 Å outwards, and its 3 nearest Mg (at first 2.05 to 2.11 Å away) move about 0.2 Å outwards. At a charge of +1, its nearest Ti (at first 1.89 Å away) moves about 0.05 Å outwards, and its 3 nearest Mg (at first 2.05 to 2.11 Å away) move about 0.05 Å outwards. At a charge of 0, with one unpaired electron and 41% of the atoms' spin on one Ti, its nearest Ti (at first 1.89 Å away) moves about 0.05 Å outwards, and its 3 nearest Mg (at first 2.05 to 2.11 Å away) move about 0.05 Å outwards.", "At a charge of +2, DD-RSH-CAM leaves a force of 1.0 eV/Å, net of any in the perfect cell, on an atom, so that state might gain up to some tenths of an eV by relaxing.", "In the study in r²SCAN, the last hole at a charge of +3 is bound hardly more deeply, if at all, than one that traps itself in the perfect crystal, which gains 0.30 eV with its self-interaction avoided. So it may belong or pass to the host, and that charge may not be stable."]}, "run_times": {"this_property": ["Our DFT code, r²SCAN DFPT permittivity and Born charges with their ground state (18 atoms, 75 k-points, further k-points of its own for the field's response): 27 s on 16 vCPUs (AMD EPYC).", "Our DFT code, RPA@r²SCAN dielectric matrix at one q-point with its ground state (18 atoms, 4 k-points, 891 empty bands, 150 eV screening cutoff): 24 s on 16 vCPUs (Intel Xeon).", "Our DFT code, DD-RSH-CAM single point (18 atoms, 60 k-points): 95 s on 16 vCPUs (Intel Xeon).", "Our DFT code, DD-RSH-CAM's screened stand-in single point with band energies (18 atoms, 60 k-points, bands at 1 k-point): 3.0 min on 16 vCPUs (Intel Xeon).", "Our DFT code, r²SCAN single point (18 atoms, 60 k-points): 14 s on 4 vCPUs (Intel Xeon 6975P-C).", "Our DFT code, HSE06 single point with band energies (18 atoms, 60 k-points, bands at 1 k-point): 93 s on 16 vCPUs (Intel Xeon).", "Our DFT code, r²SCAN single point with band energies (18 atoms, 120 k-points, bands at 4 k-points): 26 s on 4 vCPUs (Intel Xeon Platinum 8488C).", "Our DFT code, r²SCAN DFPT Γ-point phonons, permittivity and Born charges with their ground state (18 atoms, 75 k-points, further k-points of its own for the field's response): 61 s on 16 vCPUs (AMD EPYC).", "pydefect, finite-size charge corrections, 20 runs: 2 to 4 s each on 4 vCPUs, summing to 51 s.", "Its runs, timed or not, include those on the perfect crystal, and the semilocal search for the defect's structures."]}}